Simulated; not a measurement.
{"formula": "V12MoAl3", "space_group": "Pmmm", "property": "electric field gradients and quadrupole couplings", "method": {"name": "r²SCAN", "program": "dft", "known_error": "In our tests on 74 crystals, none a known magnet or with a U, 83 quadrupole couplings lay typically 10% from the measured ones, but small ones can be far off, and in four salts with nearly degenerate d orbitals Fe's Mössbauer splittings were mostly 1.6 to 3 times too large."}, "notes": ["The gradients are for atoms at rest. Vzz is the tensor's principal value of largest size. A coupling is the size of eQVzz/h, for the isotope's tabulated quadrupole moment Q (Stone, IAEA, INDC(NDS)-0833, 2021). A site's number counts its element's sites in the structure's order.", "The gradients are those of the magnetic state, whose order, uneven filling of the orbitals or slight distortion can give a site a gradient or an asymmetry that the structure's symmetry forbids. Where it makes a site's atoms differ, the largest is given. An NQR line leaves out the hyperfine field of that order, which would split it."], "caution": "Some of these results are doubtful; see the notes after them.", "structure": {"cell": {"a": 4.761, "b": 4.844, "c": 9.529}, "sites": [["V", "2i", 0.2528, 0, 0], ["V", "2j", 0.2627, 0, 0.5], ["V", "2r", 0, 0.5, 0.1266], ["V", "2r", 0, 0.5, 0.3747], ["V", "4v", 0.5, 0.2531, 0.2503], ["Mo", "1f", 0.5, 0.5, 0], ["Al", "1h", 0.5, 0.5, 0.5], ["Al", "2q", 0, 0, 0.2509]], "relaxed_in": "r²SCAN", "starting_structure": "a calculated one from the Alexandria database"}, "values": {"sites": {"V1": {"Vzz_1e21_V_per_m2": 3.47, "asymmetry": 0.78, "isotope": "51V", "quadrupole_coupling_size_MHz": 4.37, "highest_NQR_line_MHz": 0.875}, "V2": {"Vzz_1e21_V_per_m2": 5.3, "asymmetry": 0.06, "isotope": "51V", "quadrupole_coupling_size_MHz": 6.66, "highest_NQR_line_MHz": 1.43}, "V3": {"Vzz_1e21_V_per_m2": 4.48, "asymmetry": 0.63, "isotope": "51V", "quadrupole_coupling_size_MHz": 5.64, "highest_NQR_line_MHz": 1.16}, "V4": {"Vzz_1e21_V_per_m2": 4.63, "asymmetry": 0.34, "isotope": "51V", "quadrupole_coupling_size_MHz": 5.82, "highest_NQR_line_MHz": 1.23}, "V5": {"Vzz_1e21_V_per_m2": 2.39, "asymmetry": 0.69, "isotope": "51V", "quadrupole_coupling_size_MHz": 3.0, "highest_NQR_line_MHz": 0.611}, "Mo": {"Vzz_1e21_V_per_m2": 3.44, "asymmetry": 0.86, "isotope": "95Mo", "quadrupole_coupling_size_MHz": 1.83, "highest_NQR_line_MHz": 0.495}, "Al1": {"Vzz_1e21_V_per_m2": -0.26, "asymmetry": 0.97, "isotope": "27Al", "quadrupole_coupling_size_MHz": 0.923, "highest_NQR_line_MHz": 0.245}, "Al2": {"Vzz_1e21_V_per_m2": -0.22, "asymmetry": 0.52, "Vzz_axis": "along a", "isotope": "27Al", "quadrupole_coupling_size_MHz": 0.79, "highest_NQR_line_MHz": 0.226}}}, "ground_state": {"method": "r²SCAN", "program": "dft", "energy_above_hull_meV_per_atom": 90, "magnetic_order": "antiferromagnetic", "kind_of_order_is_decided_in_this_method": false}, "notes_on_the_results": {"notes": ["By Löwdin's projections, Al1's p orbital along the axis of Vzz holds 0.95 electrons, and the two across it 0.93 each on average; Al2's p orbital along the axis of Vzz holds 0.94 electrons, and the two across it 0.94 each on average. These counts move charge from anions to cations, so they compare only between sites with like neighbours, and to about 0.03 electron. In our tests an imbalance of under 0.2 electron followed the gradient poorly.", "At V1, V2, V3, V4, V5 and Mo, a coarser mesh of k-points may change the gradient by up to a quarter, or by 0.04 × 10²¹ V/m² where it is small.", "Where the asymmetry is near 1, Vzz's sign and axis say little.", "The remaining notes are on the crystal's structure and ground state.", "The magnetic order is undecided, since the lowest states are too close to rank with confidence. Only some starts reach its moments, and DFT often gives such a metal moments that the real one lacks, so this one's may not be real."]}, "run_times": {"this_property": ["r²SCAN single point with electric field gradients, 2 runs (32 atoms, spin-polarised): 73 s (147 k-points) and 2.0 min (243 k-points) on 16 vCPUs (AMD EPYC).", "r²SCAN single point (32 atoms, 243 k-points, spin-polarised): 2.6 min on 16 vCPUs (AMD EPYC).", "Together these used 94 vCPU-minutes."]}}